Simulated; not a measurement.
{"formula": "BaSr2InN", "space_group": "P4/mmm", "property": "plasma frequency and Fermi velocity", "method": {"name": "r²SCAN+rVV10", "program": "The DFT code and BoltzTraP2 26.3.1", "known_error": "In our tests on 28 metals, its plasma frequencies missed the measured ones by 13% in the median and were mostly too high, most of all in the magnets Fe and FeSn, at 1.7 and 2.6 times the measured."}, "notes": ["BoltzTraP2 interpolated the bands from 810 irreducible k-points. The sums over the Fermi surface are at 300 K, without spin–orbit coupling, averaged over magnetic domains. The plasma frequency is Drude's, unscreened. All electrons are taken to have one mean free path λ, which isn't calculated. Correlations that make electrons heavier are left out.", "These are the figures of the magnetic order that is given, and can change much with that order.", "The remaining notes are on the crystal's structure and ground state.", "r²SCAN+rVV10 can give a metal moments that are too large, or that the real one lacks, and can choose the wrong order."], "caution": "The crystal's structure or ground state is in some doubt; see the notes after the results.", "structure": {"cell": {"a": 5.244, "c": 5.61}, "sites": [["Ba", "1a", 0, 0, 0], ["Sr", "2e", 0, 0.5, 0.5], ["In", "1c", 0.5, 0.5, 0], ["N", "1b", 0, 0, 0.5]], "relaxed_in": "r²SCAN+rVV10", "starting_structure": "a calculated one from the Alexandria database"}, "values": {"plasma_frequency_eV": 1.73, "rms_fermi_velocity_1e5_m_per_s": 2.81, "resistivity_times_mean_free_path_1e-16_ohm_m2": 51.4, "lowest_plasma_frequency_eV": 1.43, "highest_plasma_frequency_eV": 2.21, "resistivity_times_mean_free_path_along_best_axis_1e-16_ohm_m2": 33.9, "resistivity_times_mean_free_path_along_worst_axis_1e-16_ohm_m2": 69.2}, "ground_state": {"method": "r²SCAN+rVV10", "program": "dft", "energy_above_hull_meV_per_atom": 76, "magnetic_order": "antiferromagnetic"}, "notes_on_the_results": {"notes": ["The plasma frequency is 1.43 eV in the ab plane and 2.21 along c, with a root mean square of 1.73. On their own k-mesh, these sums have 0.45 states per eV and atom at the Fermi level.", "The resistivity times λ is 69.2 × 10⁻¹⁶ Ω m² in the ab plane and 33.9 along c, with a harmonic mean of 51.4.", "The remaining notes are on the crystal's structure and ground state.", "In its magnetic order, a distortion strains the crystal by up to 0.8%, which is averaged out in the structure that is given."]}, "run_times": {"this_property": ["r²SCAN+rVV10 single point with band energies, 7 runs (10 atoms, 294 k-points, spin-polarised): from 22 s (bands at 56 k-points) to 56 s (bands at 810 k-points) on 16 vCPUs (AMD EPYC), summing to 4.0 min.", "BoltzTraP2, band interpolation and Boltzmann transport, 4 runs (10 atoms, 18 bands): from 3 s (56 irreducible k-points) to 9 s (810 irreducible k-points) on 4 vCPUs (AMD EPYC), summing to 21 s.", "Together these used 65 vCPU-minutes."]}}